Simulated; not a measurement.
{"formula": "C16H13BrO2", "space_group": "P2_1", "property": "Bader charges", "method": {"name": "r²SCAN+rVV10, with Bader's analysis of the density", "program": "our DFT code", "known_error": "In our tests on over 100 crystals, our DFT code's and VASP's mean charges of an element differed by 0.01 e in the median, and by about 0.3 e at most, in perchlorates, where our DFT code's match a calculation with all the electrons."}, "notes": ["Sites are numbered by element in the order of the structure's list, and are given only where an element's atoms differ by 0.05 e or more.", "A Bader charge is not an oxidation state: in a salt it's usually smaller, and in an alloy it also counts how the atoms share the space.", "Our own script averages the atoms' charges, and gives any maximum of the density on a bond between two like atoms of a non-metal or metalloid to those atoms.", "The remaining notes are on the crystal's structure and ground state.", "In a crystal of molecules, the gap in r²SCAN+rVV10 was typically 35 to 45% narrower than by G₀W₀ in our tests."], "values": {"mean_charges_e": {"C": 0.1, "H": 0.07, "O": -1.18, "Br": -0.08}, "charges_of_unlike_sites_e": {"C1": -0.05, "C2": 0.01, "C3": -0.04, "C4": -0.05, "C5": -0.03, "C6": -0.03, "C7": 1.0, "C8": -0.02, "C9": -0.11, "C10": 0.53, "C11": 0.0, "C12": 0.01, "C13": -0.01, "C14": -0.04, "C15": 0.42, "C16": -0.01, "H1": 0.05, "H2": 0.06, "H3": 0.08, "H4": 0.06, "H5": 0.11, "H6": 0.07, "H7": 0.05, "H8": 0.06, "H9": 0.08, "H10": 0.05, "H11": 0.06, "H12": 0.08, "H13": 0.06}, "mean_basin_volumes_Å3": {"C": 10.2, "H": 6.3, "O": 16.2, "Br": 32.2}}, "structure": {"cell": {"a": 12.612, "b": 3.89, "c": 12.892, "beta": 100.71}, "sites": [["C", "2a", 0.0562, 0, 0.3348], ["C", "2a", 0.0587, 0.5098, 0.669], ["C", "2a", 0.0999, 0.3588, 0.5861], ["C", "2a", 0.1128, 0.1661, 0.2708], ["C", "2a", 0.1328, 0.6658, 0.7508], ["C", "2a", 0.2083, 0.3695, 0.5801], ["C", "2a", 0.2292, 0.1221, 0.283], ["C", "2a", 0.2413, 0.6728, 0.7475], ["C", "2a", 0.2437, 0.1876, 0.0873], ["C", "2a", 0.2796, 0.5294, 0.6616], ["C", "2a", 0.2833, 0.2376, 0.1948], ["C", "2a", 0.3003, 0.2972, 0.0108], ["C", "2a", 0.3836, 0.4003, 0.2228], ["C", "2a", 0.398, 0.4665, 0.0411], ["C", "2a", 0.428, 0.4127, 0.5779], ["C", "2a", 0.4403, 0.5173, 0.1476], ["H", "2a", 0.0442, 0.2323, 0.5238], ["H", "2a", 0.0733, 0.331, 0.2075], ["H", "2a", 0.1022, 0.8384, 0.3961], ["H", "2a", 0.1049, 0.7803, 0.8175], ["H", "2a", 0.2358, 0.2519, 0.5136], ["H", "2a", 0.2669, 0.2555, 0.9281], ["H", "2a", 0.2989, 0.7924, 0.81], ["H", "2a", 0.3904, 0.5346, 0.5036], ["H", "2a", 0.4145, 0.4397, 0.3061], ["H", "2a", 0.4123, 0.1365, 0.5725], ["H", "2a", 0.4408, 0.5585, 0.981], ["H", "2a", 0.4854, 0.9606, 0.4049], ["H", "2a", 0.4839, 0.1517, 0.8276], ["O", "2a", 0.2856, 1.0023, 0.3634], ["O", "2a", 0.3868, 0.5569, 0.6645], ["Br", "2a", 0.1117, 0.9522, 0.0369]], "relaxed_in": "r²SCAN+rVV10", "starting_structure": "a measured one from the Crystallography Open Database"}, "ground_state": {"method": "r²SCAN+rVV10", "program": "our DFT code", "energy_above_hull_meV_per_atom": 227, "magnetic_order": "none"}, "run_times": {"this_property": ["Our DFT code, r²SCAN+rVV10 single point with Bader charges (64 atoms, 60 k-points): 41 s on 16 vCPUs (Intel Xeon)."]}}